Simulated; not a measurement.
{"formula": "KMnScS3", "space_group": "Cmcm", "property": "relaxed structure and formation energy", "method": {"name": "r²SCAN", "program": "dft", "known_error": "On compounds other than oxides and halides in our tests, it missed measured formation enthalpies by 0.06 eV per atom and volumes by 1.6% on average. Its competing phases and elements may have used any of our builds. Put on one zero, their energies agreed within 0.13 meV per atom in nine of ten, but about one magnetic run in fifty ended in another state."}, "notes": ["A learned potential took the relaxation's first steps, and DFT finished it. No distortion of lower symmetry was looked for, except any that an order of spins or orbitals brings, so the crystal may be unstable against one.", "The hull is built from a list of measured and predicted phases of these elements, in the same method. Most of those were relaxed by a learned potential and then loosely by DFT, which in a few left the potential's cell as it was.", "In our tests the cohesive energies of 22 transition metals missed by 0.4 eV per atom on average, and a compound carries its elements' errors in proportion.", "A label such as S1 counts that element's sites, in the structure's order.", "Our list of phases has no other structure of this formula, so none was compared.", "Its gap is called direct or indirect in the zone of the magnetic cell, which is twice as large as the crystal's primitive cell and folds its bands.", "r²SCAN can choose the wrong magnetic order, or give one to a crystal that really has none."], "caution": "Some of these results are doubtful; see the notes after them.", "values": {"formation_energy_eV_per_atom": -1.705, "energy_above_hull_meV_per_atom": 24, "cohesive_energy_eV_per_atom": 4.53, "band_gap_eV": 1.73, "gap_is_direct": false, "least_direct_gap_eV": 1.76, "density_g_per_cm3": 2.82, "volume_Å3_per_atom": 23.06, "magnetic_order": "antiferromagnetic", "kind_of_order_is_decided_in_this_method": true, "net_moment_μB_per_formula_unit": 0.0, "dimensions_of_bonding": 3, "is_polar": false, "nearest_neighbours_Å": {"Mn–S": 2.32, "Sc–S": 2.62, "K–S": 3.21}, "neighbours": {"K": "8 S (2 at 3.21, 4 at 3.41 and 2 at 3.52 Å)", "Mn": "4 S (2 at 2.32 and 2 at 2.37 Å) and 4 Sc at 3.23 Å [MnS₄ tetrahedron, angles 107 to 120°]", "Sc": "6 S (4 at 2.62 and 2 at 2.68 Å) and 4 Mn at 3.23 Å [ScS₆ octahedron, angles 86 to 94°]", "S1": "2 Mn at 2.37 Å (108° apart), 2 Sc at 2.68 Å and 2 K at 3.21 Å", "S2": "1 Mn at 2.32 Å, 2 Sc at 2.62 Å and 3 K (2 at 3.41 and 1 at 3.52 Å)"}, "shortest_distances_of_other_pairs_Å": {"K–Mn": 3.68, "K–K": 3.84, "Mn–Mn": 3.84, "Sc–Sc": 3.84}, "lowest_mixture_of_other_formulas": [{"formula": "KScS2", "space_group": "R-3m", "share_of_atoms": 0.667, "formation_energy_eV_per_atom": -2.033}, {"formula": "MnS", "space_group": "F-43m", "share_of_atoms": 0.333, "formation_energy_eV_per_atom": -1.12, "structure_is_from": "the Materials Project"}], "energy_above_that_mixture_meV_per_atom": 24}, "structure": {"cell": {"a": 3.839, "b": 14.19, "c": 10.159}, "sites": [["K", "4c", 0, 0.2587, 0.25], ["Mn", "4c", 0, 0.5376, 0.25], ["Sc", "4a", 0, 0, 0], ["S", "4c", 0, 0.9401, 0.25], ["S", "8f", 0, 0.3804, 0.5524]], "relaxed_in": "r²SCAN", "before_relaxation": {"source": "a calculated one from the Alexandria database", "space_group": "Cmcm", "cell": {"a": 3.871, "b": 14.346, "c": 10.166}, "sites": [["K", "4c", 0, 0.2584, 0.25], ["Mn", "4c", 0, 0.5379, 0.25], ["Sc", "4a", 0, 0, 0], ["S", "4c", 0, 0.9397, 0.25], ["S", "8f", 0, 0.3815, 0.5528]]}}, "notes_on_the_results": {"notes": ["Through its 4 S, Mn shares edges with 4 Sc, and corners with 2 Mn (Mn–S–Mn 108°). Through its 6 S, Sc shares edges with 4 Mn and 2 Sc, and corners with 2 Sc (Sc–S–Sc 143°). That count leaves out K.", "The formation energy is relative to bcc K, antiferromagnetic δ-Mn (lower in r²SCAN than its usual form), hcp Sc (ferromagnetic in r²SCAN, unlike the real metal; the moments lower that metal by about 40 meV per Sc atom) and orthorhombic S₈.", "The MnS in the mixture lies 45 meV per atom below its usual form, which is in space group Fm-3m (COD 9008675).", "Without a U, the gap in r²SCAN of a compound with moments on an open d shell can be several times too narrow."]}, "run_times": {"relaxation_and_ground_state": ["The learned potential PET-OMat, first guess at the structure, which DFT may not use (12 atoms): 10 s on 4 vCPUs (AMD EPYC).", "r²SCAN single point, 5 runs (12 atoms, spin-polarised): from 20 s (48 k-points) to 48 s (144 k-points) on 4 vCPUs (Intel Xeon), summing to 2.9 min.", "r²SCAN single point, 9 runs (spin-polarised): from 11 s (24 atoms, 40 k-points, light settings) to 46 s (24 atoms, 72 k-points) on 16 vCPUs, summing to 3.0 min.", "r²SCAN relaxation, 2 runs (spin-polarised): 20 s (12 atoms, 80 k-points, 6 steps) and 20 s (24 atoms, 20 k-points, 5 steps) on 16 vCPUs (Intel Xeon).", "r²SCAN single point with band energies, 3 runs (24 atoms, 72 k-points, spin-polarised): from 20 s (bands at 15 k-points) to 51 s (bands at 71 k-points) on 16 vCPUs, summing to 98 s.", "Together these used 97 vCPU-minutes."]}}